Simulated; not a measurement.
{"formula": "SbOF", "space_group": "Pnma", "property": "surface energy and band edges", "of": {"face": "(1 0 1)", "termination": "F, with Sb at 0.09 Å beneath it as cut"}, "method": {"name": "r²SCAN+rVV10 on a slab, with HSE06 for the band edges that are marked so", "program": "dft", "known_error": "In our tests on ten faces, ionisation energies were on average 0.4 eV off in HSE06 and 0.8 in r²SCAN, and up to 1.1 and 1.7 too low (MgO), and seven faces' affinities 0.3 and 0.4 eV off on average, and up to 0.9 and 1.2; the surface energy is untested."}, "notes": ["Layers, chains or molecules can stay where the learned potential left them, with forces under the limit, so the outer atoms' moves are unsure.", "The cut breaks no bond between nearest neighbours.", "The slab is bare and stoichiometric. A learned potential (PET-OMat) chose its cut and starting positions, from which r²SCAN+rVV10 relaxed it, with its middle held. A reconstruction may have been missed.", "The values leave out spin–orbit coupling.", "The remaining notes are on the crystal's structure and ground state.", "The gap in r²SCAN+rVV10 is typically 20 to 30% too narrow, by our tests."], "values": {"surface_energy_J_per_m2": 0.21, "ionisation_energy_eV": 5.68, "electron_affinity_eV": 2.16, "ionisation_energy_hse06_eV": 6.01, "electron_affinity_hse06_eV": 1.83, "gap_at_face_eV": 3.53, "tensile_surface_stress_averaged_over_directions_N_per_m": 0.3, "outer_atoms_move_out_from_slab_middle_A": {"F": -0.19}}, "structure": {"cell": {"a": 8.861, "b": 4.074, "c": 5.36}, "sites": [["Sb", "4c", 0.0718, 0.25, 0.2188], ["O", "4c", 0.4426, 0.25, 0.5891], ["F", "4c", 0.2666, 0.25, 0.0428]], "relaxed_in": "r²SCAN+rVV10", "starting_structure": "a measured one from the Crystallography Open Database", "slab": {"atoms": 60, "thickness_A": 22.9, "surface_cell": {"a": 4.07, "b": 10.36, "gamma": 90.0}}}, "ground_state": {"method": "r²SCAN+rVV10", "program": "dft", "energy_above_hull_meV_per_atom": 0, "magnetic_order": "none"}, "run_times": {"this_property": ["The learned potential PET-OMat, first guess at the structure, which DFT may not use (12 atoms): 11 s on 4 vCPUs (AMD EPYC).", "The learned potential PET-OMat, screening and relaxations of candidate slabs, 3 runs (at most 128 atoms): from 32 s (1 face) to 3.5 min (13 faces) on 16 vCPUs (Intel Xeon), summing to 5.3 min.", "r²SCAN+rVV10 relaxation in a fixed cell, 6 runs (cell with vacuum): from 17 s (24 atoms, 8 k-points, 6 steps) to 52 s (72 atoms, 4 k-points, 5 steps) on 16 vCPUs (AMD EPYC), summing to 3.2 min.", "r²SCAN+rVV10 single point, 7 runs (cell with vacuum): from 15 s (36 atoms, 10 k-points) to 62 s (72 atoms, 10 k-points) on 16 vCPUs (AMD EPYC), summing to 3.5 min.", "r²SCAN+rVV10 single point, 6 runs: from 9 s (12 atoms, 60 k-points) to 39 s (24 atoms, 15 k-points, cell with vacuum) on 4 vCPUs (AMD EPYC), summing to 1.8 min.", "r²SCAN+rVV10 single point with band energies, 3 runs (cell with vacuum): from 54 s (60 atoms, 10 k-points, bands at 21 k-points) to 2.1 min (72 atoms, 10 k-points, bands at 15 k-points) on 16 vCPUs (AMD EPYC), summing to 3.9 min.", "r²SCAN+rVV10 single point with band energies, 2 runs (12 atoms, bands at 1 k-point): 8 s (32 k-points) and 8 s (40 k-points) on 4 vCPUs (AMD EPYC).", "HSE06 single point with band energies (12 atoms, 32 k-points, bands at 3 k-points): 19 s on 16 vCPUs (AMD EPYC).", "HSE06 single point, 3 runs (cell with vacuum): from 2.7 min (24 atoms, 6 k-points) to 9.8 min (48 atoms, 3 k-points) on 16 vCPUs (AMD EPYC), summing to 17 min.", "Together these used 8.9 vCPU-hours.", "These runs were for 3 cuts of its faces together."]}}